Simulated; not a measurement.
{"formula": "NaCuF3", "space_group": "P2_1/c", "property": "altermagnetism and spin splitting", "method": {"name": "r²SCAN+U (U = 3 eV on Cu)", "program": "dft", "known_error": "Its classing of a given order agreed with a second analysis for all 137 antiferromagnets in our tests, and r²SCAN overstated the largest splitting by 40% in the one metal that we set against photoemission (Yang et al., arXiv:2405.12575)."}, "notes": ["A mean splitting is over a k-mesh with points where symmetry allows no splitting, which in our tests made it typically 5% too low, and can hide most of a small one.", "The remaining notes are on the crystal's structure and ground state.", "In our tests on five chlorides and bromides, the gap in r²SCAN with a U was up to 1.5 eV too narrow. We have tested no fluoride, whose gap may be several eV too narrow.", "r²SCAN+U can choose the wrong magnetic order, or give one to a crystal that really has none."], "values": {"is_altermagnet": true, "largest_spin_moment_within_a_sphere_μB": 0.8, "wave_type": "d", "mean_splitting_in_the_top_1_eV_of_filled_states_eV": 0.005, "mean_splitting_in_the_bottom_1_eV_of_empty_states_eV": 0.003, "largest_splitting_in_those_filled_states_eV": 0.015, "is_clearly_below_other_sorts_of_order": true, "best_other_order_less_best_altermagnet_meV_per_magnetic_atom": 1.2}, "structure": {"cell": {"a": 5.32, "b": 5.524, "c": 9.332, "beta": 122.14}, "sites": [["Na", "4e", 0.2173, 0.0631, 0.7396], ["Cu", "2a", 0, 0, 0], ["Cu", "2d", 0.5, 0, 0.5], ["F", "4e", 0.1338, 0.2088, 0.4481], ["F", "4e", 0.2222, 0.6907, 0.4327], ["F", "4e", 0.387, 0.0427, 0.2742]], "relaxed_in": "r²SCAN+U (U = 3 eV on Cu)", "starting_structure": "a calculated one from the Materials Project"}, "ground_state": {"method": "r²SCAN+U", "program": "dft", "energy_above_hull_meV_per_atom": 0, "magnetic_order": "antiferromagnetic"}, "notes_on_the_results": {"notes": ["In the calculated order, spins are opposed in all of the Cu1–Cu2 pairs at 3.83 Å and in none at 3.95 Å. An element's sites are numbered as they come in the structure. The real crystal's pattern can be another.", "It is an altermagnet, of d-wave type. No translation or inversion takes one spin's atoms to the other's, but a twofold screw rotation does. So the two spins' bands are split, with a sign that changes across two surfaces through Γ. Of the orders that were searched, the best that isn't an altermagnet lies 1.2 meV per Cu higher. That compares the best order of each sort on the structure and k-points of the search's rougher runs, and so leaves out what each gains by relaxing. An order that alternates from cell to cell is no altermagnet. For each of the 7 distinct ways to double the cell, the one that is most like this order was also run, with no atom moved from this order's own relaxed structure. The lowest of those, which alternates across the (001) planes, lies 1.2 meV per Cu higher. The energy that is given for the best other order counts the lowest of the doubled cells too.", "The splittings leave out spin–orbit coupling, and are between each band and the same band of the other spin at its k-point. The largest splitting found in the top 1 eV of the filled states is 0.015 eV, between −0.71 and −0.70 eV from the valence top, at a point near k = (0.2, 0.17, 0.05). Bands are paired in order of energy, which understates a splitting where they cross. Here k is in the reciprocal axes of the conventional cell."]}, "run_times": {"this_property": ["r²SCAN+U single point, 8 runs (spin-polarised): from 23 s (20 atoms, 96 k-points) to 54 s (40 atoms, 48 k-points) on 16 vCPUs (AMD EPYC), summing to 5.5 min."]}}